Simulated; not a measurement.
{"property": "binding energies and charge levels of a defect pair", "host": "wurtzite ZnO", "formula": "ZnO", "space_group": "P6_3mc", "defect": "Ga on a site of Zn next to S on a site of O", "symbol": "Ga_Zn–S_O", "method": "The defects' values and the gaps are calculated by DFT, and not measured. The main ones are the hybrid HSE06's, with PBE0's and r²SCAN's beside them where those were obtained. The program is the DFT code, a plane-wave PAW code, at 420 eV, with one mean-value k-point in each supercell. In every functional the cell is held at r²SCAN's lattice, and the host's sites and the distances between them are r²SCAN's. At each charge r²SCAN relaxed many starts in the small cell (sites, bonds made or broken, spins and random moves), and the best of those in the main cell. HSE06 then relaxed the best few at the charges that might be stable, with further starts where a carrier might settle on one atom. PBE0, whose gap is wider, relaxed HSE06's lowest states again. Charged cells have Kumagai and Oba's correction (Phys. Rev. B 89, 195205), by our own code, with the static permittivity. Band edges are the perfect crystal's in the same functional, a hybrid's from a coarse mesh plus r²SCAN's change to a fine one, and they aren't shifted to the measured gap. As a check of the size, r²SCAN's lowest structures were relaxed again in the large cell. There is no spin–orbit coupling, dispersion term or vibrational energy. Each run's spin is collinear and fixed. Open shells with no net spin were tried only on dangling bonds in a covalent crystal, or where some moments had turned over by themselves. Holes on separate anions were mostly tried only with parallel spins, so their net spin is undecided.", "known_error": "Against 60 measured levels of pairs, most of them in Si and none a deep one in an oxide, this method's HSE06 missed by 0.09 eV on average and by at most 0.42, so close levels or spins may be in the wrong order, and 14 of the 60 came out metastable or at or beyond a band's edge. Against 18 measured binding energies HSE06 missed by 0.21 eV on average and by at most 0.74, nearly always binding too strongly. Other functionals' values weren't checked against measurements. Levels in wide-gap oxides and nitrides are probably less sure, since they move with the share of exact exchange. The large cell moved about 95% of r²SCAN's levels and bindings by 0.09 eV or less, though it tends to move a layered host's further. Searching 61 defects again, with three times the random moves, found a lower state in HSE06 for 5 of them, by 0.2 to 0.5 eV, and at 7 of 183 stable charges.", "definitions": "The two parts are nearest neighbours of their kinds of site, and an interstitial lies beside its partner or on an atom beside it. A binding energy is the separate parts' energy less the pair's, so it's positive where they attract. At a fixed charge the parts share it in the cheapest way that their counted states allow, which may leave a hole (h⁺) or an electron (e⁻) to the crystal. At a given Fermi level each has its own stable charge, and electrons come and go at that level. A neutral defect is the lowest of its neutral state and its charged ones with their carriers given to the crystal, at the band's edge or self-trapped. Each charge has the lowest sites, shape and spin that were found for it, so a level may join states on unlike sites. Levels are thermodynamic. Stable charges, structures and unlabelled values are HSE06's. A level at or just beyond an edge is of a localised state, and may lie inside the real gap, above all where HSE06's is too narrow. Another functional's values are for the same charges, from its own valence band, and may lie outside its own gap. They're left out where no such state was obtained in it, or its lowest isn't counted. A state isn't counted if a carrier has over 30% of its weight spread on the far half of the atoms, so shallow, hydrogen-like levels are missing, and such a donor or acceptor shows as charged across the gap. Nor is one in which the host breaks down at an extreme charge, by joining its anions with more holes than the parts bring or by further atoms leaving their sites, though most that have a milder charge's shape do count, as do most pairs with v_O at +2. Such states weren't searched in full. A state's energy is its cell's less the perfect cell's, with its electrons exchanged at the valence band's top and no reservoir for its atoms. Its nearest atoms are in Å from its middle. An atom's moment is the spin in its share of the cell, which can be a neighbour's dangling bond's. A small v is a vacancy.", "notes_with_values_in_HSE06_unless_they_name_another_method": ["Some of these results are doubtful; see the notes after them."], "band_gap_eV": {"HSE06": 2.53, "PBE0": 3.21, "r2SCAN": 1.24}, "binding_energies": {"at_fixed_charge": [{"reaction": "Ga_Zn(+1) + S_O(0) → Ga_Zn–S_O(+1)", "binding_eV": {"HSE06": -0.18, "PBE0": -0.18, "r2SCAN": -0.19, "r2SCAN_in_the_large_cell": -0.2}}], "by_fermi_level_in_HSE06": [{"fermi_level": "the valence band's top", "reaction": "Ga_Zn(+1) + S_O(+2) + 2 e⁻ → Ga_Zn–S_O(+1)", "binding_eV": {"HSE06": -0.34}}, {"fermi_level": "mid-gap", "reaction": "Ga_Zn(+1) + S_O(0) → Ga_Zn–S_O(+1)", "binding_eV": {"HSE06": -0.18}}, {"fermi_level": "the conduction band's bottom", "reaction": "Ga_Zn(+1) + S_O(0) → Ga_Zn–S_O(+1)", "binding_eV": {"HSE06": -0.18}}], "between_neutral_defects_in_HSE06": {"binding_eV": {"HSE06": -0.18}, "with_their_carriers_in_the_crystal": ["Ga_Zn–S_O(+1)", "Ga_Zn(+1)"]}, "further_apart_in_r2SCAN": {"charge": 1, "about": "Some pairings beyond nearest neighbours, on the nearest pair's kinds of site, each relaxed once at its spin, with no search. A negative energy means that it's bound more strongly.", "pairings": [{"sites_apart_Å": 3.23, "energy_above_the_nearest_pair_eV": {"r2SCAN": -0.11}}, {"sites_apart_Å": 3.79, "energy_above_the_nearest_pair_eV": {"r2SCAN": -0.19}}, {"sites_apart_Å": 3.79, "energy_above_the_nearest_pair_eV": {"r2SCAN": -0.16}}, {"sites_apart_Å": 4.57, "energy_above_the_nearest_pair_eV": {"r2SCAN": -0.21}}, {"sites_apart_Å": 4.57, "energy_above_the_nearest_pair_eV": {"r2SCAN": -0.2}}]}}, "stable_charges_in_HSE06": [1], "charge_transition_levels": [], "parts_alone": {"Ga_Zn": {"stable_charges_in_HSE06": [1], "charge_transition_levels": []}, "S_O": {"stable_charges_in_HSE06": [2, 0], "charge_transition_levels": [{"transition": "(+2/0)", "above_valence_band_eV": {"HSE06": 0.08, "PBE0": 0.45}, "below_conduction_band_in_HSE06_eV": 2.45}], "levels_of_metastable_charges_between": [{"transition": "(+2/+1)", "above_valence_band_eV": {"HSE06": 0.19, "PBE0": 0.58}, "below_conduction_band_in_HSE06_eV": 2.34}]}}, "states": [{"method": "HSE06", "charge": 3, "stable_for_fermi_levels_eV": null, "net_spin_μB": 0, "structure": "One O lies between the sites, with 1 S at 1.66 Å and 2 Zn at 1.95 to 2.13 Å. One Ga lies on a 4-fold site of Zn, with 3 O at 1.83 to 1.84 Å and 1 S at 2.42 Å. One S lies on a 4-fold site of O, with 1 O at 1.66 Å, 3 Zn at 2.30 to 2.67 Å and 1 Ga at 2.42 Å. A 4-fold site of O is empty, 1.37 Å from the O, 5.06 Å from the Ga and 3.03 Å from the S.", "energy_eV": {"HSE06": -801.893}, "of_which_Kumagai_Oba_correction_eV": 1.808}, {"method": "HSE06", "charge": 1, "stable_for_fermi_levels_eV": [0.0, 2.53], "net_spin_μB": 0, "structure": "One S lies on a 4-fold site of O, with 1 Ga at 2.20 Å and 3 Zn at 2.27 to 2.29 Å. One Ga lies on a 4-fold site of Zn, with 3 O at 1.85 to 1.86 Å and 1 S at 2.20 Å. Those two atoms are 2.20 Å apart.", "energy_eV": {"HSE06": -803.173}, "of_which_Kumagai_Oba_correction_eV": 0.275, "nearest_atoms": ["S 0.90 0.52 -0.36", "Ga -0.90 -0.52 0.36", "O -2.35 0.44 -0.29", "O -0.80 -2.25 -0.29", "O -0.79 -0.46 2.22", "Zn 0.88 2.66 0.40", "Zn 2.74 -0.57 0.40", "Zn 0.89 0.51 -2.65"]}], "search": {"charges_tried": [-1, 0, 1, 2, 3], "r2SCAN_relaxations_in_the_small_cell": 217, "r2SCAN_relaxations_in_the_main_cell": 11, "HSE06_relaxations": 7}, "host_crystal": {"lattice": "relaxed in r²SCAN", "primitive_cell_Å": ["3.2351 0.0000 0.0000", "-1.6176 2.8017 0.0000", "0.0000 0.0000 5.2112"], "atoms_Å": ["Zn 0.0000 1.8678 5.2096", "Zn 1.6176 0.9339 2.6040", "O 0.0000 1.8678 1.9767", "O 1.6176 0.9339 4.5823"], "static_permittivity_in_r2SCAN_xx_yy_zz": [8.8, 8.8, 9.7], "supercells": {"small": {"atoms": 72, "nearest_image_Å": 10}, "main": {"atoms": 140, "nearest_image_Å": 12.4, "matrix": [[2, 4, -1], [1, -3, -1], [-4, -3, -1]], "k_point": [0.23, -0.23, 0.25]}, "large": {"atoms": 280, "nearest_image_Å": 16}}}, "notes_on_the_results": {"notes_with_values_in_HSE06_unless_they_name_another_method": ["S_O(+2) has more of the host's atoms off their sites than at 0, so its further carriers may be held by the rearranged host as much as by the defect."]}, "run_times": ["search of many r²SCAN relaxations, four at a time, in the small cell, 8 runs (72 atoms): 346 to 1,024 s each on 16 vCPUs (AMD EPYC).", "r²SCAN relaxation, in the main cell, 17 runs: 39 to 254 s each on 8 vCPUs (AMD EPYC, Intel Xeon).", "HSE06 band edges, in the primitive cell (4 atoms): 8 s on 32 vCPUs (AMD EPYC).", "r²SCAN band edges, in the primitive cell, 2 runs (4 atoms): 5 to 10 s each on 32 vCPUs (AMD EPYC).", "HSE06 relaxation, in the main cell, 8 runs: 5 to 31 s each on one H100.", "r²SCAN relaxation, in the large cell: 57 s on 32 vCPUs (AMD EPYC).", "r²SCAN relaxation, in the large cell: 5 s on one H100.", "PBE0 relaxation, in the main cell, 2 runs: 5 to 6 s each on one H100.", "PBE0 band edges, in the primitive cell (4 atoms): 7 s on 32 vCPUs (AMD EPYC)."]}